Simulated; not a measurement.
{"formula": "BaPtIn3", "space_group": "I4mm", "property": "Bader charges", "method": {"name": "r²SCAN, with Bader's analysis of the density", "program": "our DFT code", "known_error": "In our tests on over 100 crystals, our DFT code's and VASP's mean charges of an element differed by 0.01 e in the median, and by about 0.3 e at most, in perchlorates, where our DFT code's match a calculation with all the electrons."}, "notes": ["Sites are numbered by element in the order of the structure's list, and are given only where an element's atoms differ by 0.05 e or more.", "A Bader charge is not an oxidation state: in a salt it's usually smaller, and in an alloy it also counts how the atoms share the space.", "Our own script averages the atoms' charges, and gives any maximum of the density on a bond between two like atoms of a non-metal or metalloid to those atoms.", "Electrons between the atoms, as in an electride, count as an atom's unless the density has a maximum there.", "The values leave out spin–orbit coupling."], "caution": "The crystal's structure or ground state is in some doubt; see the notes after the results.", "values": {"mean_charges_e": {"Ba": 1.28, "Pt": -1.34, "In": 0.02}, "charges_of_unlike_sites_e": {"In1": -0.26, "In2": 0.16}, "mean_basin_volumes_Å3": {"Ba": 27.7, "Pt": 29.6, "In": 25.9}}, "structure": {"cell": {"a": 4.807, "c": 11.688}, "sites": [["Ba", "2a", 0, 0, 0], ["Pt", "2a", 0, 0, 0.3714], ["In", "2a", 0, 0, 0.6004], ["In", "4b", 0, 0.5, 0.26]], "relaxed_in": "r²SCAN", "starting_structure": "a calculated one from the Materials Project"}, "ground_state": {"method": "r²SCAN", "program": "our DFT code", "energy_above_hull_meV_per_atom": 11, "magnetic_order": "none"}, "notes_on_the_results": {"notes": ["The remaining notes are on the crystal's structure and ground state.", "The crystal lies 11 meV per atom above another structure of this formula, one built by analogy with a form of BaPdPtIn₂, in space group P4/nmm."]}, "run_times": {"this_property": ["Our DFT code, r²SCAN single point with Bader charges (5 atoms, 600 k-points): 19 s on 4 vCPUs (AMD EPYC)."]}}